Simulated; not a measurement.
{"formula": "Fe", "space_group": "P6_3/mmc", "property": "magnetic ground state among collinear orders", "method": {"name": "r²SCAN", "program": "dft", "known_error": "On metals of V to Ni other than oxides and halides in our tests, it told rightly whether a magnet has a net moment or is an antiferromagnet in 82 of 96, made strong magnets' net moments 14% too large on average, and gave moments to 13 of 22 that have no magnetic order."}, "notes": ["The moments are spins alone, and a site's is that within a sphere whose radius is about 0.4 of its atom's shortest bond.", "Moments that are too large can reverse the polarisation's sign, as they do in iron.", "In our tests r²SCAN made most magnetic metals' net moments too large, a few by over half. A weak moment can be several times too large, and even a large one may not be real."], "caution": "Some of these results are doubtful; see the notes after them.", "values": {"magnetic_order": "ferromagnetic", "kind_of_order_is_decided_in_this_method": true, "net_moment_μB_per_formula_unit": 2.77, "magnetisation_T": 2.65, "site_moments_μB": {"Fe": 2.87}, "spin_polarisation_at_fermi_level_percent": -74, "list_of_orders": [{"order": "parallel spins", "energy_meV_per_magnetic_atom": 0}, {"order": "spins opposed in none of the Fe–Fe pairs at 2.54 Å and half at 2.64 Å", "energy_meV_per_magnetic_atom": 113}, {"order": "spins opposed in 1/3 of the Fe–Fe pairs at 2.54 Å and 1/6 at 2.64 Å", "energy_meV_per_magnetic_atom": 119}, {"order": "spins opposed in none of the Fe–Fe pairs at 2.54 Å and all at 2.64 Å", "energy_meV_per_magnetic_atom": 238}]}, "measured": ["Measured on Fe (γ (fcc)): ordered moment 0.7 μB (for Fe, precipitates in fcc copper, 1.5-4.6 K, neutron diffraction).", "Measured on Fe (γ (fcc), Fm-3m): ordered moment 0.7 μB (for Fe, approximate, metastable γ-Fe at low temperature).", "Measured on Fe (cubic): saturation magnetisation 2.19 T (0 K).", "Measured on Fe (bcc, Im-3m): saturation magnetisation 2.16 T (293 K).", "Measured on Fe (bcc, Im-3m): saturation magnetisation 2.202 T (extrapolated to 0 K).", "Measured on Fe (phase not stated): saturation moment per atom 2.2 μB (300 K, bulk value).", "Measured on Fe (cubic): saturation moment per atom 2.22 μB (low temperature).", "Measured on Fe (bcc α): saturation moment per atom 2.2 μB."], "structure": {"cell": {"a": 2.531, "c": 4.39}, "sites": [["Fe", "2c", "1/3", "2/3", 0.25]], "relaxed_in": "r²SCAN", "starting_structure": "a calculated one from the Materials Project"}, "ground_state": {"method": "r²SCAN", "program": "dft", "energy_above_hull_meV_per_atom": 168}, "notes_on_the_results": {"notes": ["By their coarse meshes of k-points, the list's energies can be several meV off.", "The polarisation is averaged over about 0.1 eV, and is negative since it favours the minority spin.", "Another structure of this formula, a measured one (COD 9006587) in space group Im-3m, lies 168 meV per atom below the crystal.", "This is the lowest state found from 12 collinear starts. The list's distances and energies, per Fe, are from rougher runs with fewer k-points, on the structure relaxed from parallel spins. With the two compared states relaxed and with the full k-points, the best other state of short period lies 110 meV per Fe higher. An order that turns over less often, as with two layers up and two down, lies closer to parallel spins, at +82 meV per Fe with the full k-points, but isn't counted as the best other state. The list leaves out further states, from +260 up."]}}